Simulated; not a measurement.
{"series": "N at the asymmetric 70° boundary (10 -6 -4 1)/(8 -6 -2 -9) of Ru (hcp)", "what_changes": "the coverage", "about": "These values are gathered from the members' own records, and the series may have further members that aren't given here. A pair of members is compared in the methods that have both. The methods disagree on it if two put it in opposite orders, each by more than any stated margin, and it's otherwise too close to tell if one is within that margin. Signs are counted likewise. A percentage is null where the mean size is within the margin. Agreement between methods doesn't show that they're right.", "quantities": [{"quantity": "the added specific resistance at 300 K, in fΩ m²", "methods_and_checks": ["Plane-wave DFT, of one flat boundary in a small repeat, which r²SCAN relaxed from learned potentials' proposals. Clean, it has about 0.76 fΩ m² in r²SCAN. A resistance is from the Landauer transmission, and leaves out the perfect crystals' ballistic one. We found no usable measurement of what a known amount of an impurity adds to a boundary's resistance. On elemental metals' clean boundaries this method missed its lab check, as in earlier studies, since real polycrystals resisted up to several times as much. These energies haven't been compared with measurements."], "members": [{"member": "1.99 per nm²", "note": "Fewer than two of the independent searches ended on a form that r²SCAN puts within 0.03 J/m² of this one, so a lower one may well exist.", "r²SCAN": 0.012, "PBEsol": 0.009, "LAK": 0.016}, {"member": "3.97 per nm²", "note": "The host has changed its form, which the added resistance includes. With the guests taken out again, r²SCAN relaxes it to 0.50 eV a repeat above the clean form, where it has 0.734 fΩ m² against the clean form's 0.76. Fewer than two of the independent searches ended on a form that r²SCAN puts within 0.03 J/m² of this one, so a lower one may well exist.", "r²SCAN": 0.084, "PBEsol": 0.078, "LAK": 0.089}, {"member": "7.94 per nm²", "note": "The host has changed its form, which the added resistance includes. With the guests taken out again, r²SCAN relaxes it to 0.50 eV a repeat above the clean form, where it has 0.734 fΩ m² against the clean form's 0.76. Fewer than two of the independent searches ended on a form that r²SCAN puts within 0.03 J/m² of this one, so a lower one may well exist.", "r²SCAN": 0.104, "PBEsol": 0.101, "LAK": 0.108}], "agreement": {"margin": 0.01, "all methods": {"on_each_member's_sign": {"agree": 2, "disagree": 0, "too_close_to_tell": 1}, "on_each_pair's_order": {"agree": 3, "disagree": 0}}, "PBEsol against r²SCAN": {"on_each_member's_sign": {"agree": 2, "disagree": 0, "too_close_to_tell": 1}, "on_each_pair's_order": {"agree": 3, "disagree": 0}, "mean_difference": -0.004, "mean_absolute_difference_as_percent_of_the_mean_size": 6.0, "mean_absolute_difference_in_changes_between_members_as_percent_of_their_mean_size": 3.3}, "LAK against r²SCAN": {"on_each_member's_sign": {"agree": 3, "disagree": 0}, "on_each_pair's_order": {"agree": 3, "disagree": 0}, "mean_difference": 0.00433, "mean_absolute_difference_as_percent_of_the_mean_size": 6.5, "mean_absolute_difference_in_changes_between_members_as_percent_of_their_mean_size": 1.1}}}, {"quantity": "the segregation energy from the bulk, in eV for each guest, which favours the boundary if negative", "methods_and_checks": ["Plane-wave DFT, of one flat boundary in a small repeat, which r²SCAN relaxed from learned potentials' proposals. Clean, it has about 0.76 fΩ m² in r²SCAN. A resistance is from the Landauer transmission, and leaves out the perfect crystals' ballistic one. We found no usable measurement of what a known amount of an impurity adds to a boundary's resistance. On elemental metals' clean boundaries this method missed its lab check, as in earlier studies, since real polycrystals resisted up to several times as much. These energies haven't been compared with measurements."], "members": [{"member": "1.99 per nm²", "note": "Fewer than two of the independent searches ended on a form that r²SCAN puts within 0.03 J/m² of this one, so a lower one may well exist.", "r²SCAN": -2.11, "PBEsol": -2.06, "RPBE": -1.94}, {"member": "3.97 per nm²", "note": "The host has changed its form, which the added resistance includes. With the guests taken out again, r²SCAN relaxes it to 0.50 eV a repeat above the clean form, where it has 0.734 fΩ m² against the clean form's 0.76. Fewer than two of the independent searches ended on a form that r²SCAN puts within 0.03 J/m² of this one, so a lower one may well exist.", "r²SCAN": -2.0, "PBEsol": -1.97, "RPBE": -1.85}, {"member": "7.94 per nm²", "note": "The host has changed its form, which the added resistance includes. With the guests taken out again, r²SCAN relaxes it to 0.50 eV a repeat above the clean form, where it has 0.734 fΩ m² against the clean form's 0.76. Fewer than two of the independent searches ended on a form that r²SCAN puts within 0.03 J/m² of this one, so a lower one may well exist.", "r²SCAN": -1.83, "PBEsol": -1.8, "RPBE": -1.69}], "agreement": {"margin": 0.1, "all methods": {"on_each_member's_sign": {"agree": 3, "disagree": 0}, "on_each_pair's_order": {"agree": 2, "disagree": 0, "too_close_to_tell": 1}}, "PBEsol against r²SCAN": {"on_each_member's_sign": {"agree": 3, "disagree": 0}, "on_each_pair's_order": {"agree": 2, "disagree": 0, "too_close_to_tell": 1}, "mean_difference": 0.0367, "mean_absolute_difference_as_percent_of_the_mean_size": 1.9, "mean_absolute_difference_in_changes_between_members_as_percent_of_their_mean_size": 7.1}, "RPBE against r²SCAN": {"on_each_member's_sign": {"agree": 3, "disagree": 0}, "on_each_pair's_order": {"agree": 2, "disagree": 0, "too_close_to_tell": 1}, "mean_difference": 0.153, "mean_absolute_difference_as_percent_of_the_mean_size": 7.7, "mean_absolute_difference_in_changes_between_members_as_percent_of_their_mean_size": 10.7}}}]}